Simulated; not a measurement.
{"material": "amorphous Si₆₆Al₃₄ oxynitride with 40% N", "family": "silicate glasses and oxynitrides", "design": {"base": "Si", "second": "Al", "second_percent": 34, "third": null, "third_percent": 0, "fourth": null, "fourth_percent": 0, "nitrogen": 40}, "nominal_atomic_percent": {"Al": 13.47, "N": 24.16, "O": 36.24, "Si": 26.14}, "method": "The learned potential PET-MAD-S 1.6 cooled 6 melts of about 98 atoms (starting temperature 3800 to 4100 K) at 83 to 91 K/ps, with its pressure corrected to DFT's, to 45% of their starting temperature, and then to 300 K in a few ps. r²SCAN+rVV10 then relaxed each glass's atoms and volume at 0 K. Springs kept the hot anions from pairing. So fast a quench leaves more disorder than a real glass has, and the composition may really crystallise or unmix. VASP then calculated the cells in r²SCAN+rVV10 at one k-point, without spin. A cell counts as relaxed if no force is over 0.15 eV/Å. A learned potential proposes how the ions follow a strain or a field, and directions in which it slides are pinned. That can leave one cell's modulus a fifth too high. The moduli are Voigt's averages, an upper bound. Neighbours are counted within 1.32 times the cation's usual distance to its three nearest anions, and their means are over the cations. The mean bond length averages each kind of bond's median. The formation energy is from the elements' crystals and molecules, whose runs had their own cutoff and k-meshes, with no correction. The electrons' responses are plain r²SCAN's. The spectrum is of independent electrons on a finer mesh, with the empty bands raised by HSE06's shift. Tauc's line is fitted where α is 30,000 to 200,000 per cm, and no gap is given where it ends well below the cells' lowest transitions. The index is at 633 nm, from ε∞ in a finite field, with that spectrum's dispersion.", "check_against_measurements": {"summary": "Against measurements on dense films and bulk glasses of oxides and oxynitrides, this method's mean error, and its root-mean-square error in a change, were: density 1% low and 5% (45 cases); Young's modulus 18% low and 21% (29 cases); index 1% high and 3% (34 cases); dielectric constant κ 3% low and 37% (76 cases); Tauc gap 13% low and 23% (31 cases, and 1 with no value). Over amorphous materials of all sorts, they were 1% high and 2% for 50 bond lengths, and 1% high and 13% for 53 coordination numbers. No formation energy or thermal conductivity was compared.", "properties": {"density": {"bar": "met", "least_change_taken_as_resolved": "12%"}, "Young's modulus": {"bar": "missed, with an error in a change of 21% (23% among films), against a bar of 11% and 64% for predicting no change", "least_change_taken_as_resolved": "26%"}, "refractive index": {"bar": "missed, with an error in a change of 4.1% among films, against a bar of 3.5% and 19% for predicting no change", "least_change_taken_as_resolved": "7%"}, "dielectric constant κ": {"bar": "missed, with an error in a change of 37% (45% among films), against a bar of 15% and 90% for predicting no change", "least_change_taken_as_resolved": "57%"}, "Tauc gap": {"bar": "missed, with an error in a change of 23%, against a bar of 9% and 39% for predicting no change", "least_change_taken_as_resolved": "26%"}, "mean bond length": {"bar": "missed, with an error in a change of 2.7% among films, against a bar of 2% and 22% for predicting no change", "least_change_taken_as_resolved": "4%"}, "mean coordination number": {"bar": "missed, with an error in a change of 13% (15% among films), against a bar of 10% and 69% for predicting no change", "least_change_taken_as_resolved": "17%"}}}, "density_g_per_cm3": {"mean": 2.855, "standard_error": 0.027, "cells": 6}, "youngs_modulus_gpa": {"mean": 155.408, "standard_error": 3.964, "cells": 6}, "refractive_index": {"mean": 1.76, "standard_error": 0.009, "cells": 4}, "static_dielectric_constant": {"mean": 7.163, "standard_error": 0.276, "cells": 4}, "tauc_gap_ev": {"mean": 5.164, "standard_error": 0.057, "cells": 4}, "mean_coordination": {"mean": 4.068, "standard_error": 0.011, "cells": 6}, "mean_bond_length_angstrom": {"mean": 1.735, "standard_error": 0.001, "cells": 6}, "formation_energy_ev_per_atom": {"mean": -2.183, "standard_error": 0.01, "cells": 6}, "reuss_lower_bound_on_youngs_modulus_gpa": 147.658, "neighbours": {"Al": {"N": {"number": 1.848, "median_distance_angstrom": 1.871}, "O": {"number": 2.342, "median_distance_angstrom": 1.817}}, "N": {"Al": {"number": 1.021, "median_distance_angstrom": 1.871}, "Si": {"number": 2.154, "median_distance_angstrom": 1.724}}, "O": {"Al": {"number": 0.864, "median_distance_angstrom": 1.817}, "Si": {"number": 1.463, "median_distance_angstrom": 1.634}}, "Si": {"N": {"number": 1.987, "median_distance_angstrom": 1.724}, "O": {"number": 2.019, "median_distance_angstrom": 1.634}}}, "spectrum": {"note": "Near and below the gap it includes the defect states that so fast a quench leaves.", "photon_energy_ev": [4.2, 4.7, 5.2, 5.7, 6.2, 6.7, 7.2, 7.7, 8.2], "epsilon_2": [0.005, 0.024, 0.068, 0.133, 0.258, 0.482, 0.806, 1.239, 1.72]}, "notes_on_the_results": {"remarks": ["HSE06's highest filled and lowest empty levels at Γ, which may be a defect's, lie 4.39, 4.04, 4.31, 4.11 eV apart in the cells. It puts the six levels on each side of the gap 0.95 eV further apart, on average, than r²SCAN does.", "Tauc's line is fitted to the cells' mean r²SCAN spectrum of independent electrons, raised by that much, where α is 30,000 to 200,000 cm⁻¹. α first reaches 10,000 cm⁻¹ at 5.25 eV and 100,000 cm⁻¹ at 6.90 eV.", "The cells' own indices are 1.784, 1.758, 1.761, 1.738, and those cells' mean density is 2.827 g/cm³."]}, "run_times": ["melt and quench on the learned potential PET-MAD-S 1.6 (with VASP's single points, to correct its pressure), 6 runs (96 to 101 atoms): 6,258 to 6,812 s each on 4 vCPUs (AMD EPYC).", "r²SCAN+rVV10 relaxation in VASP, 6 runs (96 to 101 atoms): 165 to 304 s each on 16 vCPUs (AMD EPYC, Intel Xeon).", "r²SCAN response to a field in VASP, 4 runs (96 to 101 atoms): 549 to 2,067 s each on 16 vCPUs (Intel Xeon).", "r²SCAN+rVV10 force constants in VASP, 4 runs (96 to 101 atoms): 495 to 733 s each on 16 vCPUs (AMD EPYC, Intel Xeon).", "r²SCAN+rVV10 elastic constants in VASP, 6 runs (96 to 101 atoms): 492 to 875 s each on 16 vCPUs (AMD EPYC, Intel Xeon).", "HSE06 levels in VASP, 4 runs (96 to 101 atoms): 76 to 112 s each on 16 vCPUs (AMD EPYC, Intel Xeon).", "r²SCAN optical spectrum in VASP, 4 runs (96 to 101 atoms): 282 to 618 s each on 16 vCPUs (AMD EPYC, Intel Xeon)."]}